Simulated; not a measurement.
{"formula": "Cu3TaSe4", "space_group": "P-43m", "property": "band gap", "method": {"name": "HSE06, without phonons or spin–orbit coupling, but for the values that name the coupling", "program": "dft", "known_error": "In our tests on nine compounds of Cu with an early transition metal, HSE06 was usually too wide, by 0.3 eV on average, and in two such oxides of Ag it was within 0.25."}, "notes": ["HSE06's band edges were sought on its k-mesh, at points where the ground state's bands lie at or near their edges, and where its own levels pointed to a narrower gap. So a place that symmetry doesn't fix is usually taken from those bands, and is only rough.", "The change that spin–orbit coupling makes to the gap is from HSE06 made self-consistent with it.", "Coordinates of k are in the reciprocal axes of the conventional cell."], "structure": {"cell": {"a": 5.668}, "sites": [["Cu", "3c", 0, 0.5, 0.5], ["Ta", "1b", 0.5, 0.5, 0.5], ["Se", "4e", 0.2512, 0.2512, 0.2512]], "relaxed_in": "r²SCAN", "starting_structure": "a calculated one from the Materials Project"}, "values": {"band_gap_eV": 2.47, "gap_type": "indirect", "valence_top_at": "R", "conduction_bottom_at": "X", "least_direct_gap_eV": 3.03, "least_direct_gap_at": "near k = (0.5, 0.5, 0.28)", "band_gap_with_spin_orbit_eV": 2.43, "least_direct_gap_with_spin_orbit_eV": 3.01}, "measured": ["The measured optical gap is 2.35 eV, at an unstated temperature, by optical absorption, taken here to be of the form with space group P-43m (quoted by Kehoe et al., Journal of Materials Chemistry C, 2015).", "A measured optical gap includes the effect of vibrations, which usually narrow it, by as much as 1 eV in the widest gaps. The exciton's binding lowers it too, and only some calculations include that. It can lie above a calculated one where the gap is indirect or forbidden, or where it is read from a Tauc plot, which depends on the kind of transition that is assumed.", "Measured: band gap 2.35 eV.", "Measured: band gap 2.43 eV (powder, optical absorption).", "Measured: band gap 2.35 eV (sulvanite)."], "ground_state": {"method": "r²SCAN", "program": "dft", "energy_above_hull_meV_per_atom": 0, "band_gap_eV": 1.78, "band_gap_with_spin_orbit_eV": 1.75, "magnetic_order": "none"}, "run_times": {"this_property": ["HSE06 single point with band energies, 2 runs (8 atoms, bands at 3 k-points): 21 s (3×3×3 k-mesh) and 28 s (54 k-points) on 16 vCPUs (AMD EPYC).", "HSE06+SOC single point with band energies (8 atoms, 3×3×3 k-mesh, bands at 3 k-points): 2.0 min on 16 vCPUs (Intel Xeon).", "Together these used 46 vCPU-minutes."]}}